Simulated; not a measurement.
{"formula": "ErBiW2O9", "space_group": "Pnma", "property": "the band gap in LAK, TASK, mTASK or HLE17, semilocal stand-ins for a hybrid", "method": {"name": "a meta-GGA made for gaps, starting from the crystal as relaxed in r²SCAN", "program": "VASP 6.6.1", "settings": {"functional": "HLE17"}, "run_in": "HLE17", "in_general": "Each meta-GGA is self-consistent on the ground state's structure and magnetic order, without spin–orbit coupling. Against measured gaps, our mean signed errors for s–p semiconductors and for insulators over 4.5 eV were: TASK +0.1 and −0.5 eV, mTASK +0.4 and +0.5, LAK −0.2 and −2.4, HLE17 −0.3 and −1.7, and r²SCAN −0.6 and −2.5. All were low for oxides with empty d shells, and TASK averaged −0.7 in oxides and fluorides. VASP gives the levels, and our own scripts find the band edges. Any check in GPAW calls Libxc through a wrapper of our own for LAK and HLE17, and makes some of its PAW files afresh.", "caveats": ["HLE17's authors scaled its exchange and correlation empirically, partly to match semiconductors' measured band gaps, and this crystal may have been among those used.", "Our PAW files hold the 4f electrons of Er in the core, as those of a trivalent ion, so its 4f moments and levels are left out unless a method treats that shell by name."]}, "values": {"band_gap_in_HLE17_in_eV": 2.84, "excess_of_the_least_direct_gap_over_the_band_gap_in_HLE17_in_eV": 0.25}, "structure": {"cell": {"a": 31.866, "b": 5.627, "c": 3.935}, "sites": [["Er", "4c", 0.1678, 0.25, 0.2371], ["Bi", "4c", 0.0277, 0.25, 0.7872], ["W", "4c", 0.2937, 0.25, 0.2957], ["W", "4c", 0.4199, 0.25, 0.7906], ["O", "4c", 0.2387, 0.25, 0.229], ["O", "4c", 0.2975, 0.25, 0.7482], ["O", "4c", 0.426, 0.25, 0.2453], ["O", "8d", 0.0292, 0.5213, 0.2383], ["O", "8d", 0.1141, 0.5012, 0.2366], ["O", "8d", 0.1788, 0.0283, 0.7326]], "relaxed_in": "r²SCAN", "starting_structure": "a calculated one from the Materials Project"}, "notes_on_the_results": {"notes": ["Band gap in HLE17, by VASP, on the structure that r²SCAN gave: 2.84 eV, indirect, from a point near k = (0, 0.4, 0.5) to Γ. The least direct gap is 3.09 eV, at a point near k = (0, 0.22, 0). Here k is in the reciprocal axes of the conventional cell.", "Band gap in r²SCAN itself, by our DFT code in the ground state: 3.27 eV, indirect, from a point near k = (0, 0.4, 0.5) to Γ."]}, "run_times": {"this_calculation": ["VASP, HLE17 ground state and band-edge search (52 atoms, 20 k-points): 2.3 h on 16 vCPUs (AMD EPYC)."]}}